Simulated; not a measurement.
{"formula": "K3Pm3US8", "space_group": "R-3m", "property": "a calculation that gave no result", "of": {"calculation": "an absorption spectrum", "settings": {"gap": "HSE06", "wavelength": 589, "thickness": 500}}, "method": {"name": "an absorption spectrum, for the crystal as relaxed in r²SCAN+rVV10", "program": "our DFT code"}, "notes": ["The remaining notes are on the crystal's structure and ground state.", "Pm is calculated as trivalent, with its 4f electrons held in the core, so their moment and levels are left out. Its PAW file is pslibrary's, regenerated with an added f projector that was set by agreement with VASP.", "A partly filled 5f shell has several states in r²SCAN, and a calculation can end in one that is up to 0.1 eV per atom above the lowest, with another gap and another ranking of the magnetic orders.", "The ground state's moments on uranium are the spins alone, without the orbital moments that spin–orbit coupling brings. The real moments on uranium, and their order, may be quite different, or they may vanish.", "With moments on an open 5f shell, the gap in r²SCAN+rVV10 was typically one to two thirds of HSE06's in our tests, both without spin–orbit coupling, which may narrow them.", "r²SCAN+rVV10 can choose the wrong magnetic order, or give one to a crystal that really has none."], "structure": {"cell": {"a": 8.225, "c": 22.017}, "sites": [["K", "9d", 0.5, 0, 0.5], ["Pm", "9e", 0.5, 0, 0], ["U", "3a", 0, 0, 0], ["S", "6c", 0, 0, 0.2638], ["S", "18h", 0.1612, 0.8388, 0.067]], "relaxed_in": "r²SCAN+rVV10", "starting_structure": "a calculated one from the Alexandria database"}, "ground_state": {"method": "r²SCAN+rVV10", "program": "our DFT code", "energy_above_hull_meV_per_atom": 23, "magnetic_order_without_4f_moments": "antiferromagnetic"}, "notes_on_the_results": {"notes": ["It was stopped before it finished."]}, "run_times": {"this_calculation": ["Our DFT code, r²SCAN+rVV10 single point with independent-particle optics, unfinished (30 atoms, 60 k-points, 206 empty bands, spin-polarised): 5.0 h on 16 vCPUs (Intel Xeon)."]}}